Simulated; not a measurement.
{"material": "Im-3m W(110) on Pm-3m CoAl(110)", "family": "joints between two conductors", "design": {"substrate": "CoAl", "film": "W", "fit": 1}, "method": "One abrupt interface between two stoichiometric slabs in vacuum, at 0 K, with the film strained to the substrate. Indices are on the axes of each space group's standard setting. Each crystal was relaxed beforehand in r²SCAN+rVV10 in VASP. The learned potential PET-MAD ranked its faces and endings, and with D3 chose the arrangement, and but for magnetic metals and some other magnets set the film's thinning and inner displacements and each slab's far face, which DFT holds as they are. r²SCAN+rVV10 in our DFT code (PAW, 480 eV, dipole correction) relaxed up to 6 Å on each side of the interface, and the same atoms of each slab alone, for up to three pairs of endings. The values are those of the pair with the highest work of separation less the cost of its two cuts, which is the potential's less what the bare slabs gain in DFT.", "check_against_measurements": {"summary": "The works were compared with published values for 30 pairs. The 6 pairs of solid elements, whose values rest on estimated surface energies, were 0.27 J/m² off (root mean square), but the 24 of a metal on a carbide, nitride or boride, mostly measured as liquid drops and then raised by 28% (the median by which the solid metals' calculated surface energies exceed their liquids' measured surface tensions), were 1.3 J/m² too high on average, and their differences hardly beat predicting none (1.15 against 1.26 J/m²). The work functions of 41 faces, nearly all of elements, were 0.31 eV off, and 0.11 eV too low on average. Works between other compounds, and the distance, are unchecked. About a fifth of the library was added after this comparison: most of its magnets, ordered alloys and semimetals, every crystal of over 24 atoms, and those with Pr, Nd or a noble gas.", "properties": {"work of separation": {"bar": "missed, with an error in a change of 1.18 J/m², against a bar of 0.45 and 1.44 for predicting no change", "least_change_taken_as_resolved": "1.45 J/m²"}, "contact potential": {"bar": "missed, with an error in a change of 0.41 eV, against a bar of 0.30 and 0.82 for predicting no change", "least_change_taken_as_resolved": "0.45 eV"}}}, "warnings": ["Nothing tests how far the two crystals would react in time, or whether this interface could be grown. Other faces, endings or oxygen contents can give very different values."], "substrate": {"formula": "CoAl", "space_group": "Pm-3m", "lattice_lengths_A": [2.817, 2.817, 2.817], "face": "(110)", "cells_in_the_ending": 1, "outer_planes_before_relaxing": "CoAl, CoAl at 2.0 Å", "on_the_relaxed_bare_face": "each element's outermost atom lies at a depth of 0.0 Å for Al and 0.2 Å for Co", "bare_work_function_eV": 5.01}, "film": {"formula": "W", "space_group": "Im-3m", "lattice_lengths_A": [3.159, 3.159, 3.159], "face": "(110)", "cells_in_the_ending": 1, "outer_planes_before_relaxing": "W, W at 2.2 Å", "note": "The lattice lengths are the unstrained crystal's, and the bare levels the strained film's.", "bare_work_function_eV": 4.81}, "fit": "3 cells of W(110) on 2 of CoAl(110), with [1-1-1] along [001], in 22.4 Å² and 42 atoms; the film is strained by +3.0% and +3.0% in the plane and −2.1% along its normal", "values": {"work_of_separation_J_per_m2": 5.26, "shortest_distance_across_A": 2.53, "contact_potential_eV": -0.2}, "standard_errors": {}, "definitions": {"work_of_separation_J_per_m2": "The energy to part the interface into two relaxed slabs, with the film still strained.", "shortest_distance_across_A": "The shortest distance between an atom of the substrate and one of the film.", "contact_potential_eV": "The film's work function less the substrate's, on the bare faces that join."}, "search": ["the learned potential PET-MAD, with D3's dispersion, relaxed 32 placings, and has a work of separation of 5.41 J/m² for this one", "CoAl ends, before relaxing and in one cell of its face, in CoAl, CoAl at 2.0 Å"], "other_endings": [], "bonding": "shortest distance across 2.53 Å (W–Co, the film's atom first); contacts within 1.17 times their covalent radii and 0.7 Å of both atoms' shortest: W–Co 26.7 per nm² at 2.53–2.97 Å, W–Al 17.8 per nm² at 2.68–2.69 Å", "structure": {"cell_A": [[2.817, 0.0, 0.0], [0.0, 7.966, 0.0], [0.0, 0.0, 38.4]], "symbols": "Co Al Co Al Co Al Co Al Co Al Co Al Co Al Co Al Co Al Co Al Co Al Co Al W W W W W W W W W W W W W W W W W W", "substrate_atoms": 24, "positions_from_the_learned_potential_A": [[0.0, 1.99, 7.83], [1.41, 0.0, 7.67], [0.0, 7.97, 9.76], [1.41, 1.99, 9.72], [0.0, 1.99, 11.72], [1.41, 7.97, 11.71], [2.81, 0.0, 13.7], [1.41, 1.99, 13.69], [2.82, 1.99, 15.66], [1.39, 7.96, 15.7], [2.77, 7.95, 17.71], [1.4, 1.99, 17.63], [0.0, 5.98, 7.83], [1.41, 3.99, 7.67], [0.0, 3.98, 9.76], [1.41, 5.97, 9.72], [0.0, 5.97, 11.72], [1.41, 3.98, 11.71], [0.0, 3.98, 13.7], [1.41, 5.97, 13.69], [0.0, 5.98, 15.65], [1.42, 3.98, 15.7], [0.04, 4.0, 17.72], [1.41, 5.98, 17.63], [1.89, 7.29, 30.73], [0.95, 0.65, 28.64], [1.89, 7.29, 26.45], [0.95, 0.65, 24.26], [1.9, 7.29, 22.08], [1.01, 0.61, 19.92], [0.95, 4.63, 30.73], [0.01, 5.96, 28.64], [0.95, 4.63, 26.45], [0.01, 5.96, 24.27], [0.95, 4.64, 22.08], [0.01, 5.97, 19.93], [0.01, 1.97, 30.73], [1.89, 3.31, 28.64], [0.01, 1.98, 26.45], [1.89, 3.31, 24.26], [0.02, 1.98, 22.07], [1.84, 3.34, 19.92]], "relaxed_positions_A": [[0.0, 1.99, 7.83], [1.41, 0.0, 7.67], [0.0, 7.97, 9.76], [1.41, 1.99, 9.72], [0.0, 1.99, 11.72], [1.41, 7.97, 11.71], [2.81, 0.0, 13.71], [1.41, 1.99, 13.71], [2.82, 1.99, 15.7], [1.39, 7.96, 15.72], [2.77, 7.94, 17.73], [1.41, 1.99, 17.69], [0.0, 5.98, 7.83], [1.41, 3.99, 7.67], [0.0, 3.98, 9.76], [1.41, 5.97, 9.72], [0.0, 5.97, 11.72], [1.41, 3.98, 11.71], [0.0, 3.98, 13.71], [1.41, 5.97, 13.7], [0.0, 5.97, 15.67], [1.43, 3.99, 15.72], [0.05, 4.01, 17.73], [1.41, 5.97, 17.67], [1.89, 7.29, 30.76], [0.95, 0.65, 28.66], [1.89, 7.29, 26.48], [0.95, 0.66, 24.29], [1.9, 7.3, 22.12], [1.02, 0.61, 19.95], [0.95, 4.63, 30.76], [0.01, 5.96, 28.66], [0.95, 4.64, 26.48], [0.01, 5.97, 24.3], [0.94, 4.63, 22.12], [0.01, 5.97, 19.95], [0.01, 1.98, 30.76], [1.89, 3.31, 28.66], [0.01, 1.98, 26.48], [1.89, 3.31, 24.29], [0.01, 1.98, 22.11], [1.82, 3.36, 19.95]], "largest_force_eV_per_A": 0.011}, "run_times": ["structure search with the learned potential PET-MAD and D3 (42 atoms): 87 s on 16 vCPUs (AMD EPYC).", "r²SCAN+rVV10 relaxation of a slab in our DFT code, 3 runs (18 to 42 atoms): 14 to 68 s each on 16 vCPUs (AMD EPYC).", "r²SCAN+rVV10 single point of a slab in our DFT code, 3 runs (18 to 42 atoms): 12 to 73 s each on 16 vCPUs (AMD EPYC)."]}